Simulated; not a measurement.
{"formula": "BiI3", "space_group": "R-3", "property": "point defect", "of": {"defect": "Eu on Bi's site"}, "method": {"name": "r²SCAN+rVV10 supercell at one k-point, searched from several starting structures in PBEsol, corrected for its size, and set against HSE06's band edges", "program": "VASP 6.6.1, with our DFT code for the band edges and the permittivity, and pydefect 0.10.1 for the correction", "known_error": "Levels of a 4f shell weren't checked against measurement, but in r²SCAN Eu's lay 1.1 and 2.9 eV nearer the valence band, in two crystals, than an empirical model of spectra puts them; formation energies were 0.5 eV off for Schottky and Frenkel pairs, nearly all in halides, and a like calculation of neutral oxygen vacancies was 0.8 eV off."}, "notes": ["Charges from +2 to −2 were calculated, in a supercell of 48 atoms whose images lie 13.5 Å apart. There, at one mean-value k-point, away from Γ, VASP relaxed 18 defect structures with PBEsol, and then, with r²SCAN+rVV10, the best at each charge that the defect held. A relaxation stops, often at its first step in the second functional, once it is predicted to gain under 4 meV more in the first or 8 meV in the second, and that gain is counted. One that runs out of steps may have up to 50 meV left. The size correction (after Kumagai and Oba) uses a static permittivity of 6.1 to 16.1 by axis.", "Where Eu has a partly filled d or f shell, its levels are less sure, since r²SCAN misplaces such a shell. Spin–orbit coupling is left out, though it is strong in the f shell of Eu.", "The remaining notes are on the crystal's structure and ground state.", "Without spin–orbit coupling, the gap in r²SCAN+rVV10 of a compound of Pb, Bi or Po can be far wider than the real one, as it is in PbTe and Bi₂Te₃.", "With spin–orbit coupling a gap in r²SCAN+rVV10 is usually too narrow, so it needn't be nearer the real one than the gap without."], "caution": "Some of these results are doubtful; see the notes after them.", "values": {"host_band_gap_eV": 3.08, "stable_charges": [0, -1], "further_charges_may_be_stable": true, "transition_levels": [{"charges": "0/-1", "above_valence_band_eV": 1.27, "below_conduction_band_eV": 1.81}], "formation_energy_with_fermi_level_at_valence_band_top_eV": {"+2": 1.19, "+1": 0.9, "0": 0.79, "-1": 2.07}, "formation_energy_with_fermi_level_in_mid_gap_eV": 0.52, "growth_for_these_energies": {"chemical_potentials_from_elements_at_0_K_eV": {"Eu": -4.2, "Bi": 0.0}, "in_equilibrium_with": ["elemental Bi", "solid EuI₂ from the Materials Project"]}, "unpaired_electrons": {"0": 6, "-1": 7}, "capture_of_a_carrier": {"charge_before": 0, "captures": "electron", "zero_phonon_line_eV": 1.81, "relaxation_energy_eV": 0.3, "mean_phonon_energy_meV": 13, "huang_rhys_factor": 22.9, "classical_barrier_to_nonradiative_capture_eV": 1.89, "emission_peak_if_radiative_eV": 1.51, "emission_width_at_300_K_eV": 0.3}}, "structure": {"cell": {"a": 7.55, "c": 20.871}, "sites": [["Bi", "6c", 0, 0, 0.1666], ["I", "18f", 0.0033, 0.3353, 0.9198]], "relaxed_in": "r²SCAN+rVV10", "starting_structure": "a measured one from the Crystallography Open Database"}, "ground_state": {"method": "r²SCAN+rVV10", "program": "our DFT code", "energy_above_hull_meV_per_atom": 0, "magnetic_order": "none"}, "notes_on_the_results": {"notes": ["Aligned by the mean electrostatic potential, HSE06's valence-band top lies 0.26 eV below r²SCAN+rVV10's, and its conduction-band bottom 0.11 eV above r²SCAN+rVV10's, whose gap is 2.71 eV with the supercell's settings. These values leave out spin–orbit coupling, which narrows the ground state's gap by 1.22 eV. Unless it is said below, a deep level stays put while those edges move, so its depth changes by that edge's shift.", "No positive state was found to be stable in the gap (though the crossing (+1/0) lies only 0.11 eV inside the valence band).", "At a charge of 0, with six unpaired electrons and 94% of the atoms' spin on one Eu, it has 6 I at 3.11 Å, where Bi had 6 I at 3.09 Å. At a charge of −1, with seven unpaired electrons and 98% of the atoms' spin on one Eu, it has 6 I at 3.19 Å, where Bi had 6 I at 3.09 Å. At a charge of −2, with eight unpaired electrons and 89% of the atoms' spin on one Eu, it has 6 I at 3.19 Å, where Bi had 6 I at 3.09 Å.", "By these energies the crystal can't form from I₂ at 1000 K and 1 bar (−1.06 eV for I), so the growth that needs the least of that gas is taken, whether or not it is the best.", "At a charge of 0 the defect can capture an electron from the conduction-band bottom, which frees 1.81 eV. The atoms then move, by 3.2 amu^½ Å in mass-weighted distance, and give 0.30 eV to phonons, so the emission peaks at 1.51 eV. Of that relaxation, 0.14 eV is the correction for the cell's size, mostly for the ions' polarisation beyond it. The motion and its forces are only those within the cell. By the forces that set off that motion, the phonons' mean energy is 13 meV, and so the Huang–Rhys factor is 23. That makes the band 0.15 eV wide at half its height in the cold, and 0.30 eV at 300 K. The two states' parabolas cross 1.9 eV up, which is the classical barrier to capture without light. Any error in HSE06's gap passes into these energies. Stiff modes rule the phonons' mean energy, so the Huang–Rhys factor is a lower bound. This isn't the light of a transition within Eu's own d or f shells, which wasn't calculated. The electron is taken from its band's edge, though by this method it first traps itself in this crystal, by 0.33 eV, which would lower the zero-phonon line by as much. In our tests in GaN, this method's emission peaks were 0.15 to 0.9 eV too low.", "At a charge of −2, but for the move of the conduction-band bottom to HSE06's, electrons are bound hardly more deeply than in the perfect crystal, if at all, and may lie on the host. So that charge isn't counted. Whether a charge more negative than −1 is stable isn't known, since that turns on an energy that this method can't give.", "These numbers aren't settled, and are only for information. With the Fermi level at the valence-band top, the formation energy came out at 5.14 eV at a charge of −2. Counted from the valence-band top, the runs put the level (−1/−2) at 3.07 eV.", "With the Fermi level less than 1.02 eV below the conduction-band bottom its energy is below zero, so it would form until it had pushed the Fermi level back.", "At a charge of +2 and +1, where it isn't stable, the last carriers may be the band's own, which only so small a cell holds near the defect. Each charge's spin was set by Hund's rule. An electron that might trap itself beside it wasn't sought. Only the nearest neighbours are listed, so longer bonds may be left out. In such a compound of Bi, HSE06's gap may be too wide as well as too narrow, and the levels' depths err with it. The edges' error also passes into the formation energies of charged states, and of those with a shallow or localised carrier."]}, "run_times": {"this_property": ["Our DFT code, r²SCAN single point, 2 runs (8 atoms): 5 s (3×3×3 k-mesh) and 10 s (5×5×5 k-mesh) on 4 vCPUs (AMD EPYC).", "Our DFT code, r²SCAN single point with band energies, 3 runs (8 atoms, 3×3×3 k-mesh): from 9 s (bands at 25 k-points) to 12 s (bands at 52 k-points) on 4 vCPUs (AMD EPYC), summing to 32 s.", "Our DFT code, HSE06 single point with band energies (8 atoms, 3×3×3 k-mesh, bands at 4 k-points): 55 s on 16 vCPUs (AMD EPYC).", "Our DFT code, r²SCAN single point with band energies (8 atoms, 4×4×4 k-mesh, bands at 4 k-points): 13 s on 4 vCPUs (AMD EPYC).", "Our DFT code, r²SCAN DFPT Γ-point phonons, permittivity and Born charges with their ground state (8 atoms, 4×4×4 k-mesh, further k-points of its own for the field's response): 80 s on 4 vCPUs (AMD EPYC 9R45).", "pydefect, finite-size charge corrections, 21 runs: 2 to 4 s each on 4 vCPUs, summing to 50 s.", "Its runs, timed or not, include those on the perfect crystal, and any on an element, but not those behind its hull of competing phases."]}}